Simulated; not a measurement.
{"formula": "PbZnSn2Cl8", "space_group": "P-1", "property": "relaxed structure and formation energy", "method": {"name": "r²SCAN+rVV10", "program": "dft", "known_error": "On layered crystals in our tests, it missed measured formation enthalpies by 0.08 eV per atom and volumes by 1.9% on average. Its competing phases and elements may have used any of our builds. Put on one zero, their energies agreed within 0.13 meV per atom in nine of ten, but about one magnetic run in fifty ended in another state."}, "notes": ["DFT took every step of the relaxation. No distortion of lower symmetry was looked for, except any that an order of spins or orbitals brings, so the crystal may be unstable against one.", "The values with spin–orbit coupling rest on a further run, with no atom moved. All the others leave it out. In our tests on four compounds of Pb, formation energies lay 0.12 eV per atom below measured enthalpies on average without the coupling, and 0.03 below with it.", "The hull is built from a list of measured and predicted phases of these elements, in the same method. Most of those were relaxed by a learned potential and then loosely by DFT, which in a few left the potential's cell as it was.", "Without spin–orbit coupling, which lowers free atoms of Tl, Pb, Bi and Po, the cohesive energy is too high.", "A label such as Cl1 counts that element's sites, in the structure's order.", "The formation energy is relative to fcc Pb, hcp Zn, grey Sn and Cl₂ molecules.", "Our list of phases has no other structure of this formula, so none was compared.", "Without spin–orbit coupling, the gap in r²SCAN+rVV10 of a halide of Tl or Pb is typically about 10% too narrow.", "With spin–orbit coupling a gap in r²SCAN+rVV10 is usually too narrow, so it needn't be nearer the real one than the gap without."], "caution": "Some of these results are doubtful; see the notes after them.", "values": {"formation_energy_eV_per_atom": -1.264, "energy_above_hull_meV_per_atom": 67, "cohesive_energy_eV_per_atom": 3.12, "band_gap_eV": 3.25, "gap_is_direct": false, "least_direct_gap_eV": 3.34, "density_g_per_cm3": 4.29, "volume_Å3_per_atom": 25.61, "magnetic_order": "none", "formation_energy_with_spin_orbit_eV_per_atom": -1.232, "band_gap_with_spin_orbit_eV": 2.68, "least_direct_gap_with_spin_orbit_eV": 2.77, "dimensions_of_bonding": 2, "is_polar": false, "nearest_neighbours_Å": {"Zn–Cl": 2.39, "Sn–Cl": 2.57, "Pb–Cl": 2.88}, "neighbours": {"Pb": "6 Cl (2 at 2.88, 2 at 2.94 and 2 at 3.07 Å) [2 more Cl at 3.67 Å]", "Zn": "6 Cl (2 at 2.39, 2 at 2.44 and 2 at 2.56 Å) [ZnCl₆ octahedron, angles 86 to 94°]", "Sn": "6 Cl (3 at 2.57 to 2.68 and 3 at 3.02 to 3.30 Å) [2 more Cl at 3.62 to 3.70 Å]", "Cl1": "1 Zn at 2.44 Å, 1 Pb at 2.88 Å (Zn–Cl–Pb 93°) and 2 Sn at 3.23 and 3.30 Å", "Cl2": "1 Zn at 2.56 Å, 1 Sn at 2.65 Å and 1 Pb at 2.94 Å", "Cl3": "1 Zn at 2.39 Å and 1 Sn at 2.68 Å (Zn–Cl–Sn 142°)", "Cl4": "2 Sn at 2.57 and 3.02 Å and 1 Pb at 3.07 Å"}, "shortest_distances_of_other_pairs_Å": {"Sn–Sn": 3.68, "Pb–Zn": 3.87, "Zn–Sn": 3.97}, "lowest_mixture_of_other_formulas": [{"formula": "SnCl2", "space_group": "Pnma", "share_of_atoms": 0.5, "formation_energy_eV_per_atom": -1.218, "structure_is_from": "the Materials Project"}, {"formula": "PbCl2", "space_group": "Pnma", "share_of_atoms": 0.25, "formation_energy_eV_per_atom": -1.464, "structure_is_from": "the Materials Project"}, {"formula": "ZnCl2", "space_group": "P4_2/nmc", "share_of_atoms": 0.25, "formation_energy_eV_per_atom": -1.424, "structure_is_from": "the Materials Project"}], "energy_above_that_mixture_meV_per_atom": 67}, "structure": {"cell": {"a": 5.927, "b": 6.877, "c": 7.738, "alpha": 87.6, "beta": 102.34, "gamma": 87.38}, "sites": [["Pb", "1a", 0, 0, 0], ["Zn", "1b", 0, 0, 0.5], ["Sn", "2i", 0.5202, 0.4119, 0.2823], ["Cl", "2i", 0.2177, 0.7994, 0.3317], ["Cl", "2i", 0.3327, 0.9452, 0.7721], ["Cl", "2i", 0.1498, 0.2875, 0.3933], ["Cl", "2i", 0.25, 0.3787, -0.0214]], "relaxed_in": "r²SCAN+rVV10", "before_relaxation": {"source": "a calculated one from the Alexandria database", "space_group": "P-1", "cell": {"a": 6.391, "b": 6.686, "c": 8.422, "alpha": 89.79, "beta": 89.79, "gamma": 89.05}, "sites": [["Pb", "1a", 0, 0, 0], ["Zn", "1b", 0, 0, 0.5], ["Sn", "2i", 0.4958, 0.4828, 0.2656], ["Cl", "2i", 0.1883, 0.8399, 0.2936], ["Cl", "2i", 0.24, 0.8476, 0.7255], ["Cl", "2i", 0.2483, 0.3096, 0.4821], ["Cl", "2i", 0.2726, 0.3388, 0.0181]]}}, "notes_on_the_results": {"notes": ["The crystal's relaxation moved far from the starting structure.", "Through its 6 Cl, Pb shares edges with 2 Zn, and corners with 10 Sn. Through its 6 Cl, Zn shares edges with 2 Pb and 2 Sn, and corners with 4 Sn. Through its 6 Cl, Sn shares edges with 1 Zn and 2 Sn, and corners with 5 Pb and 2 Zn.", "The strongest bonds, judged by their lengths, form layers, and the shortest contact between those is Sn–Cl at 3.02 Å.", "Started from a learned potential's guess instead, DFT relaxes the crystal into another form, which isn't clearly lower.", "No moments survive from a start with parallel spins.", "The band gap is indirect, from a point near k = (−0.29, 0.3, 0.56) to the zone-boundary point k = (0, 0.5, 0.5). The least direct gap lies at the zone-boundary point k = (0, 0.5, 0.5). Here k is in the reciprocal axes of the conventional cell."]}, "run_times": {"relaxation_and_ground_state": ["The learned potential PET-MAD, first guess at the structure, which DFT may not use (12 atoms): 25 s on 4 vCPUs (Intel Xeon).", "r²SCAN+rVV10 single point, 2 runs (12 atoms, 36 k-points, spin-polarised): 10 to 13 s each on 16 vCPUs (Intel Xeon).", "r²SCAN+rVV10 single point (12 atoms, 24 k-points): 4 s on 4 vCPUs (AMD EPYC).", "r²SCAN+rVV10 relaxation, 6 runs (12 atoms): from 10 s (3×3×3 k-mesh, 9 steps) to 29 s (36 k-points, 12 steps) on 16 vCPUs (Intel Xeon), summing to 1.8 min.", "r²SCAN+rVV10 single point with band energies, 2 runs (12 atoms, 36 k-points): 8 s (bands at 61 k-points) and 15 s (bands at 141 k-points) on 16 vCPUs (Intel Xeon).", "r²SCAN+rVV10 single point with band energies (12 atoms, 36 k-points, bands at 15 k-points): 21 s on 4 vCPUs (Intel Xeon).", "r²SCAN+rVV10+SOC single point with band energies, 2 runs (12 atoms, 24 k-points): 14 s (bands at 14 k-points) and 17 s (with a search for the band edges over many further k-points) on 16 vCPUs (Intel Xeon).", "Together these used 53 vCPU-minutes."]}}